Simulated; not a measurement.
{"formula": "Pd2CrSe6", "space_group": "C2/m", "property": "Bader charges", "method": {"name": "r²SCAN+rVV10, with Bader's analysis of the density", "program": "our DFT code", "known_error": "In our tests on over 100 crystals, our DFT code's and VASP's mean charges of an element differed by 0.01 e in the median, and by about 0.3 e at most, in perchlorates, where our DFT code's match a calculation with all the electrons."}, "notes": ["Sites are numbered by element in the order of the structure's list, and are given only where an element's atoms differ by 0.05 e or more.", "A Bader charge is not an oxidation state: in a salt it's usually smaller, and in an alloy it also counts how the atoms share the space.", "Our own script averages the atoms' charges, and gives any maximum of the density on a bond between two like atoms of a non-metal or metalloid to those atoms.", "Electrons between the atoms, as in an electride, count as an atom's unless the density has a maximum there.", "The remaining notes are on the crystal's structure and ground state.", "Without a U, r²SCAN+rVV10 can turn an insulating sulfide or selenide with moments into a metal, as r²SCAN did GaV₄S₈ in our tests, though most such metals had no gap in HSE06 either.", "r²SCAN+rVV10 can give a metal moments that are too large, or that the real one lacks, and can choose the wrong order."], "caution": "The crystal's structure or ground state is in some doubt; see the notes after the results.", "structure": {"cell": {"a": 10.995, "b": 3.759, "c": 11.061, "beta": 122.23}, "sites": [["Pd", "4i", 0.3348, 0, 0.6694], ["Cr", "2a", 0, 0, 0], ["Se", "4i", 0.0996, 0, 0.4354], ["Se", "4i", 0.2395, 0, 0.2318], ["Se", "4i", 0.4278, 0, 0.0998]], "relaxed_in": "r²SCAN+rVV10", "starting_structure": "a calculated one from the Alexandria database"}, "values": {"mean_charges_e": {"Pd": 0.3, "Cr": 1.23, "Se": -0.3}, "charges_of_unlike_sites_e": {"Se1": -0.12, "Se2": -0.31, "Se3": -0.49}, "mean_basin_volumes_Å3": {"Pd": 15.4, "Cr": 10.5, "Se": 25.3}}, "ground_state": {"method": "r²SCAN+rVV10", "program": "our DFT code", "energy_above_hull_meV_per_atom": 44, "magnetic_order": "ferromagnetic", "kind_of_order_is_decided_in_this_method": false}, "notes_on_the_results": {"notes": ["The remaining notes are on the crystal's structure and ground state.", "The magnetic order is undecided, since the lowest states are too close to rank with confidence."]}, "run_times": {"this_property": ["Our DFT code, r²SCAN+rVV10 single point with Bader charges (9 atoms, 784 k-points, spin-polarised): 80 s on 16 vCPUs (AMD EPYC)."]}}